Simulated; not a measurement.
{"formula": "Ba11P10", "space_group": "Immm", "property": "electric field gradients and quadrupole couplings", "method": {"name": "r²SCAN+rVV10", "program": "dft", "known_error": "In our tests on 74 crystals, 83 quadrupole couplings of various elements lay typically 10% from the measured ones, and within 25% four times in five, though small ones can be far off."}, "notes": ["The gradients are for atoms at rest. Vzz is the tensor's principal value of largest size. A coupling is the size of eQVzz/h, for the isotope's tabulated quadrupole moment Q (Stone, IAEA, INDC(NDS)-0833, 2021). A site's number counts its element's sites in the structure's order."], "caution": "Some of these results are doubtful; see the notes after them.", "values": {"sites": {"Ba1": {"Vzz_1e21_V_per_m2": -6.08, "asymmetry": 0.63, "Vzz_axis": "along c", "isotope": "137Ba", "quadrupole_coupling_size_MHz": 34.7, "highest_NQR_line_MHz": 18.5}, "Ba2": {"Vzz_1e21_V_per_m2": 8.2, "asymmetry": 0.69, "Vzz_axis": "at 84° to its shortest bond (to P)", "isotope": "137Ba", "quadrupole_coupling_size_MHz": 46.8, "highest_NQR_line_MHz": 25.2}, "Ba3": {"Vzz_1e21_V_per_m2": 4.67, "asymmetry": 0.48, "Vzz_axis": "at 71° to its shortest bond (to P)", "isotope": "137Ba", "quadrupole_coupling_size_MHz": 26.6, "highest_NQR_line_MHz": 13.8}, "Ba4": {"Vzz_1e21_V_per_m2": 14.2, "asymmetry": 0.86, "Vzz_axis": "at 84° to its shortest bond (to P)", "isotope": "137Ba", "quadrupole_coupling_size_MHz": 81.1, "highest_NQR_line_MHz": 45.2}, "Ba5": {"Vzz_1e21_V_per_m2": -4.96, "asymmetry": 0.84, "Vzz_axis": "along b", "isotope": "137Ba", "quadrupole_coupling_size_MHz": 28.3, "highest_NQR_line_MHz": 15.7}, "Ba6": {"Vzz_1e21_V_per_m2": -11.3, "asymmetry": 0.49, "Vzz_axis": "towards a neighbouring P", "isotope": "137Ba", "quadrupole_coupling_size_MHz": 64.4, "highest_NQR_line_MHz": 33.5}, "P1": {"Vzz_1e21_V_per_m2": 10.4, "asymmetry": 0.46}, "P2": {"Vzz_1e21_V_per_m2": 2.69, "asymmetry": 0.93}, "P3": {"Vzz_1e21_V_per_m2": 1.79, "asymmetry": 0.74}, "P4": {"Vzz_1e21_V_per_m2": 2.68, "asymmetry": 0.3}, "P5": {"Vzz_1e21_V_per_m2": -7.72, "asymmetry": 0.54}, "P6": {"Vzz_1e21_V_per_m2": 9.54, "asymmetry": 0.59}}}, "structure": {"cell": {"a": 11.598, "b": 12.148, "c": 18.392}, "sites": [["Ba", "4i", 0, 0, 0.3532], ["Ba", "8l", 0, 0.2526, 0.1849], ["Ba", "8l", 0, 0.315, 0.3888], ["Ba", "8m", 0.2537, 0, 0.1959], ["Ba", "8m", 0.3214, 0, 0.4019], ["Ba", "8n", 0.1742, 0.16, 0], ["P", "4e", 0.4024, 0, 0], ["P", "4g", 0, 0.3465, 0], ["P", "4i", 0, 0, 0.1112], ["P", "4j", 0.5, 0, 0.26], ["P", "8n", 0.4074, 0.3765, 0], ["P", "16o", 0.2169, 0.2166, 0.3036]], "relaxed_in": "r²SCAN+rVV10", "starting_structure": "a guess, made by putting other elements into another crystal's structure, and relaxing or resizing it with learned potentials"}, "ground_state": {"method": "r²SCAN+rVV10", "program": "dft", "energy_above_hull_meV_per_atom": 16, "magnetic_order": "none"}, "notes_on_the_results": {"notes": ["Where the asymmetry is near 1, Vzz's sign and axis say little.", "The remaining notes are on the crystal's structure and ground state.", "Learned potentials relaxed some other structures of this formula and put them higher, and DFT didn't calculate them, so one may still be lower.", "At its size, the gap in r²SCAN+rVV10 is typically 20 to 40% too narrow, by our tests, and can be under half the real one."]}, "run_times": {"this_property": ["r²SCAN+rVV10 single point with electric field gradients (42 atoms, 32 k-points): 33 s on 16 vCPUs (AMD EPYC)."]}}